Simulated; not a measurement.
{"formula": "Sr4Ni3C5", "space_group": "C2/m", "property": "optical response and colour of a metal", "method": {"name": "r²SCAN", "program": "dft", "known_error": "In our tests on 21 metals, its reflectance near 633 nm missed the measured one by 4 percentage points in the median, but by 19 to 28 in copper, TiN and AuAl₂, and in an earlier test by 38 in VN."}, "notes": ["The spectrum is that of independent particles, without local fields or spin–orbit coupling. The free electrons' damping isn't calculated, but taken as 0.1 eV. The transitions between bands are smeared by 0.1 eV, and their lifetimes, which would smooth peaks and dips, are left out.", "A reflectance is a flat surface's at normal incidence, and the colour is that of its mirror reflection in daylight. They and ε are means over polarisations. The film is free-standing and has that mean ε, and the sunlight is AM1.5G. The sphere is far smaller than the wavelength, and a value for a range is a mean over photon energy."], "structure": {"cell": {"a": 11.38, "b": 3.892, "c": 10.186, "beta": 109.63}, "sites": [["Sr", "4i", 0.0973, 0, 0.396], ["Sr", "4i", 0.2539, 0, 0.8409], ["Ni", "2a", 0, 0, 0], ["Ni", "4i", 0.4621, 0, 0.1589], ["C", "2b", 0, 0.5, 0], ["C", "4i", 0.3377, 0, 0.3855], ["C", "4i", 0.4027, 0, 0.303]], "relaxed_in": "r²SCAN", "starting_structure": "a calculated one, made by putting other elements into a structure from the Materials Project or the Crystallography Open Database and relaxing it with the learned potential PET-OMat"}, "values": {"unscreened_plasma_energy_of_free_electrons_eV": null, "polarisation_of_plasmon_and_onset": "none, as they are those of the mean ε", "lowest_plasmon_eV": null, "interband_onset_eV": null, "reflectance_percent": {"450 nm": 30, "550 nm": 34, "633 nm": 32, "650 nm": 32}, "permittivity_at_633_nm": {"ε1": 5.7, "ε2": 7.4}, "interband_ε2": {"0.5 eV": 11, "0.75 eV": 15, "1 eV": 15, "1.25 eV": 11, "1.5 eV": 10, "2 eV": 8.0, "3 eV": 7.2, "5 eV": 3.6}, "colour_CIELAB": {"L*": 65, "a*": -2, "b*": 4, "C*": 4}, "sunlight_absorbed_by_an_opaque_piece_percent": 64, "daylight_through_a_10_nm_film_percent": 45, "width_of_hyperbolic_range_eV": 0.0, "absorption_of_a_small_sphere_in_water_um2_per_um3": {"400 to 700 nm": 19, "700 to 1350 nm": 7.6}, "mean_interband_ε2_from_800_to_2500_nm": 13}, "ground_state": {"method": "r²SCAN", "program": "dft", "energy_above_hull_meV_per_atom": 0, "magnetic_order": "none"}, "notes_on_the_results": {"notes": ["In this method it is a semimetal, whose few free carriers depend on how the Fermi level is smeared. Their plasma energy comes out about 1.3 eV (1.6 at 10° from c, 1.5 along b and 0.7 at 30° from a), which is too rough to count as a value, and the plasmon gets none either.", "Up to 8 eV, the mean ε₂ of the transitions between bands has local peaks of 16 at 0.8 eV and 10 at 2.2 eV. It is already over 1 at 0.3 eV, the lowest energy that is looked at, so no onset is given.", "At 633 nm, by axis, ε is 0.04 + 4.8i along b, 6.0 + 5.8i at 38° from c and 11 + 12i at 18° from a. Depending on the polarisation, the reflectance runs from 24 to 42%, a contrast of 18 points.", "Between 0.5 and 5 eV, a small sphere of it in water absorbs with its most prominent peak at 3.96 eV, where its cross-section for each volume is 48 μm² per μm³ and ε is −1.3 + 3.8i for the polarisation that absorbs most. The sphere's plasmon needs ε₁ near −3.5 and a small ε₂.", "From 2.22 eV to 4.15 eV, ε₁ is negative for one polarisation and positive for another, and that is the widest of several such stretches. But to count as hyperbolic it has to be larger in size than ε₂ in both, and no such range is 0.05 eV wide. Within that stretch it comes nearest at 3.76 eV, where ε is −2.0 + 5.1i at 31° from a and 2.0 + 3.3i along b."]}, "run_times": {"this_property": ["r²SCAN single point with independent-particle optics (12 atoms, 288 k-points, 98 empty bands): 12 min on 16 vCPUs (AMD EPYC)."]}}